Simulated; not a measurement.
{"formula": "RuOBrCl", "space_group": "Imm2", "property": "relaxed structure and formation energy", "method": {"name": "r²SCAN+rVV10", "program": "dft", "known_error": "On layered crystals in our tests, it missed measured formation enthalpies by 0.08 eV per atom and volumes by 1.9% on average. Its competing phases and elements may have used any of our builds. Put on one zero, their energies agreed within 0.13 meV per atom in nine of ten, but about one magnetic run in fifty ended in another state."}, "notes": ["A learned potential took the relaxation's first steps, and DFT finished it. No distortion of lower symmetry was looked for, except any that an order of spins or orbitals brings, so the crystal may be unstable against one.", "The hull is built from a list of measured and predicted phases of these elements, in the same method. Most of those were relaxed by a learned potential and then loosely by DFT, which in a few left the potential's cell as it was.", "In our tests the cohesive energies of 22 transition metals missed by 0.4 eV per atom on average, and a compound carries its elements' errors in proportion.", "Our list of phases has no other structure of this formula, so none was compared.", "Its gap is called direct or indirect in the zone of the magnetic cell, which is twice as large as the crystal's primitive cell and folds its bands.", "Without a U, the gap in r²SCAN+rVV10 of a compound with moments on an open d shell can be several times too narrow.", "The calculation leaves out spin–orbit coupling, which is strong on Ru, and can change or remove the moments, and with them the order and any gap.", "r²SCAN+rVV10 can choose the wrong magnetic order, or give one to a crystal that really has none."], "structure": {"cell": {"a": 3.623, "b": 3.67, "c": 11.656}, "sites": [["Ru", "2a", 0, 0, 0], ["O", "2b", 0, 0.5, 0.001], ["Br", "2b", 0, 0.5, 0.3514], ["Cl", "2b", 0, 0.5, 0.6375]], "relaxed_in": "r²SCAN+rVV10", "before_relaxation": {"source": "a calculated one from the Open Quantum Materials Database", "space_group": "Imm2", "cell": {"a": 3.666, "b": 3.71, "c": 11.59}, "sites": [["Ru", "2a", 0, 0, 0], ["O", "2b", 0, 0.5, 0.0011], ["Br", "2b", 0, 0.5, 0.3503], ["Cl", "2b", 0, 0.5, 0.6386]]}}, "values": {"formation_energy_eV_per_atom": -0.844, "energy_above_hull_meV_per_atom": 3, "cohesive_energy_eV_per_atom": 3.93, "band_gap_eV": 0.82, "gap_is_direct": true, "least_direct_gap_eV": 0.82, "density_g_per_cm3": 4.98, "volume_Å3_per_atom": 19.38, "magnetic_order": "antiferromagnetic", "kind_of_order_is_decided_in_this_method": true, "net_moment_μB_per_formula_unit": 0.0, "dimensions_of_bonding": 2, "is_polar": true, "nearest_neighbours_Å": {"Ru–O": 1.84, "Ru–Cl": 2.42, "Ru–Br": 2.51}, "neighbours": {"Ru": "2 O at 1.84 Å (179° apart), 2 Cl at 2.42 Å and 2 Br at 2.51 Å [RuO₂Cl₂Br₂ octahedron, angles 85 to 97°]", "O": "2 Ru at 1.84 Å (179° apart)", "Br": "2 Ru at 2.51 Å (93° apart)", "Cl": "2 Ru at 2.42 Å (97° apart)"}, "shortest_distances_of_other_pairs_Å": {"Ru–Ru": 3.62}, "lowest_mixture_of_other_formulas": [{"formula": "RuOBr2", "space_group": "Immm", "share_of_atoms": 0.5, "formation_energy_eV_per_atom": -0.708, "structure_is_by_analogy": true}, {"formula": "RuOCl2", "space_group": "Immm", "share_of_atoms": 0.5, "formation_energy_eV_per_atom": -0.987, "structure_is_from": "the Materials Project"}], "energy_above_that_mixture_meV_per_atom": 3}, "notes_on_the_results": {"notes": ["Through its 2 O, 2 Br and 2 Cl, Ru shares edges with 2 Ru, and corners with 2 Ru (Ru–O–Ru 179°).", "The strongest bonds, judged by their lengths, form layers, and the shortest contact between those is Br–Cl at 3.59 Å.", "The formation energy is relative to hcp Ru, O₂ molecules, solid Br₂ and Cl₂ molecules."]}, "run_times": {"relaxation_and_ground_state": ["The learned potential PET-MAD, first guess at the structure, which DFT may not use (4 atoms): 8 s on 4 vCPUs (AMD EPYC).", "r²SCAN+rVV10 single point, 10 runs: from 7 s (4 atoms, 400 k-points, light settings) to 18 s (8 atoms, 196 k-points, spin-polarised, light settings) on 4 vCPUs (Intel Xeon), summing to 1.7 min.", "r²SCAN+rVV10 single point, 4 runs (spin-polarised, light settings): from 4 s (8 atoms, 240 k-points) to 33 s (16 atoms, 144 k-points) on 16 vCPUs, summing to 69 s.", "r²SCAN+rVV10 relaxation, 9 runs: from 6 s (4 atoms, 480 k-points, spin-polarised, 6 steps) to 38 s (4 atoms, 2,592 k-points, 6 steps) on 16 vCPUs, summing to 3.2 min.", "r²SCAN+rVV10 relaxation (4 atoms, 480 k-points, 7 steps): 25 s on 4 vCPUs (Intel Xeon).", "r²SCAN+rVV10 single point with band energies, 2 runs (8 atoms, 288 k-points, spin-polarised): 23 s (bands at 241 k-points) and 23 s (bands at 31 k-points) on 16 vCPUs (Intel Xeon).", "Together these used 91 vCPU-minutes."]}}